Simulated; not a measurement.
{"formula": "TiV3O9", "space_group": "Cc", "property": "magnetic ground state among collinear orders", "method": {"name": "r²SCAN+U (U = 1.4 eV on Ti and 1 eV on V)", "program": "dft", "known_error": "On oxides and halides with a U in our tests, it told rightly whether a magnet has a net moment or is an antiferromagnet in 158 of 184, missed measured ordered moments by 0.3 μB on average, and gave an order to 10 of 11 that really have none. Its competing phases and elements may have used one too. Put on one zero, their energies agreed within 0.13 meV per atom in nine of ten, but about one magnetic run in fifty ended in another state."}, "notes": ["The moments are spins alone, and a site's is that within a sphere whose radius is about 0.4 of its atom's shortest bond.", "A label such as V1 counts that element's sites, in the structure's order.", "A U can give moments to a compound with one d electron that really has none, as it does the metal SrVO₃, and VO₂, whose ions really pair."], "caution": "Some of these results are doubtful; see the notes after them.", "values": {"magnetic_order": "ferromagnetic", "kind_of_order_is_decided_in_this_method": false, "net_moment_μB_per_formula_unit": 1.0, "magnetisation_T": 0.058, "site_moments_μB": {"Ti": 0.04, "V1": 0.57, "V2": 0.08, "V3": 0.13, "O1": -0.04, "O2": -0.04, "O5": -0.05}, "list_of_orders": [{"order": "parallel spins", "energy_meV_per_magnetic_atom": 0}, {"order": "spins opposed in none of the V1–V1 pairs at 5.23 Å and half at 6.14 Å", "energy_meV_per_magnetic_atom": 0.8}, {"order": "spins opposed in half of the V1–V1 pairs at 5.23 Å and none at 6.14 Å", "energy_meV_per_magnetic_atom": 1.6}, {"order": "spins opposed in half of the V1–V1 pairs at 5.23 Å and all at 6.14 Å", "energy_meV_per_magnetic_atom": 1.7}, {"order": "spins opposed in all of the V1–V1 pairs at 5.23 Å and half at 6.14 Å", "energy_meV_per_magnetic_atom": 2.5}]}, "structure": {"cell": {"a": 14.106, "b": 6.979, "c": 10.124, "beta": 126.38}, "sites": [["Ti", "4a", 0, 0.2448, 0], ["V", "4a", 0.122, 0.4045, 0.813], ["V", "4a", 0.2529, 0.0284, 0.7527], ["V", "4a", 0.3684, 0.3984, 0.6767], ["O", "4a", 0.016, 0.355, 0.8392], ["O", "4a", 0.0832, 0.4531, 0.1502], ["O", "4a", 0.1428, 0.1008, 0.0914], ["O", "4a", 0.1919, 0.1824, 0.8141], ["O", "4a", 0.2449, 0.4921, 0.5018], ["O", "4a", 0.3278, 0.1636, 0.6968], ["O", "4a", 0.3495, 0.1224, 0.4046], ["O", "4a", 0.4087, 0.4691, 0.3404], ["O", "4a", 0.4776, 0.381, 0.6549]], "relaxed_in": "r²SCAN+U (U = 1.4 eV on Ti and 1 eV on V)", "starting_structure": "a calculated one from the Alexandria database"}, "ground_state": {"method": "r²SCAN+U", "program": "dft", "energy_above_hull_meV_per_atom": 45}, "notes_on_the_results": {"notes": ["By their coarse meshes of k-points, the list's energies can be several meV off.", "The magnetic order is undecided, since the lowest states are too close to rank with confidence. One of them has opposed spins and no net moment, and the values are for another.", "This is the lowest state found from ten collinear starts. The list's distances and energies, per magnetic atom, are from rougher runs with fewer k-points, on the structure relaxed from parallel spins. With the full k-points, and relaxed only where that promised a gain, the best other state lies 0.8 meV per magnetic atom higher. In the rougher runs, an opposed order at +2.9 meV per magnetic atom has a gap in r²SCAN+U that is 0.16 eV wider than parallel spins'. The list leaves out further states, from +1.7 up. The atoms that count as magnetic here are 1/3 of the V.", "The electrons with a U may settle in several states, and this is the lowest that a search found in this cell."]}}